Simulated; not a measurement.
{"formula": "Na3Ni2OsO6", "space_group": "C2/m", "property": "magnetic ground state among collinear orders", "method": {"name": "r²SCAN+U (U = 2.4 eV on Ni)", "program": "dft", "known_error": "On oxides and halides with a U in our tests, it told rightly whether a magnet has a net moment or is an antiferromagnet in 158 of 184, missed measured ordered moments by 0.3 μB on average, and gave an order to 10 of 11 that really have none. Its competing phases and elements may have used any of our builds. Put on one zero, their energies agreed within 0.13 meV per atom in nine of ten, but about one magnetic run in fifty ended in another state."}, "notes": ["The moments are spins alone, and a site's is that within a sphere whose radius is about 0.4 of its atom's shortest bond. That holds only a third to three quarters of a 4d or 5d ion's spin.", "The values with spin–orbit coupling rest on a further run, with no atom moved and the spins started along c. All the others leave it out.", "The magnetic orders were compared without spin–orbit coupling, which is strong on Os, and can change which is lowest."], "caution": "Some of these results are doubtful; see the notes after them.", "values": {"magnetic_order": "antiferromagnetic", "kind_of_order_is_decided_in_this_method": false, "net_moment_μB_per_formula_unit": 0.0, "site_moments_μB": {"Ni": [1.66, -1.66], "Os": [1.43, -1.43]}, "with_spin_orbit": {"sizes_of_spin_moments_μB": {"Ni": 1.66, "Os": 1.38}}, "without_it_on_the_same_k_points": {"sizes_of_spin_moments_μB": {"Ni": 1.66, "Os": 1.43}}, "list_of_orders": [{"order": "the ground state's order (spins opposed in none of the Ni–Ni pairs at 3.05 Å, all of the Ni–Os pairs at 3.05 Å, none at 5.57 Å and all of the Os–Os pairs at 5.57 Å)", "energy_meV_per_magnetic_atom": -33}, {"order": "Ni opposed to Os (spins opposed in none of the Ni–Ni pairs at 3.05 Å, all of the Ni–Os pairs at 3.05 Å, all at 5.57 Å and none of the Os–Os pairs at 5.57 Å)", "energy_meV_per_magnetic_atom": -32}, {"order": "spins opposed in 2/3 of the Ni–Ni pairs at 3.05 Å, 2/3 of the Ni–Os pairs at 3.05 Å, half at 5.57 Å and none of the Os–Os pairs at 5.57 Å", "energy_meV_per_magnetic_atom": -27}, {"order": "spins opposed in all of the Ni–Ni pairs at 3.05 Å, half of the Ni–Os pairs at 3.05 Å, half at 5.57 Å and none of the Os–Os pairs at 5.57 Å", "energy_meV_per_magnetic_atom": -12.4}, {"order": "parallel spins", "energy_meV_per_magnetic_atom": 0}]}, "structure": {"cell": {"a": 5.292, "b": 9.161, "c": 5.538, "beta": 108.59}, "sites": [["Na", "2a", 0, 0, 0], ["Na", "4g", 0, 0.3269, 0], ["Ni", "4h", 0, 0.1663, 0.5], ["Os", "2d", 0, 0.5, 0.5], ["O", "4i", 0.2516, 0, 0.7031], ["O", "8j", 0.2262, 0.3415, 0.7032]], "relaxed_in": "r²SCAN+U (U = 2.4 eV on Ni)", "starting_structure": "a calculated one from the Open Quantum Materials Database"}, "ground_state": {"method": "r²SCAN+U", "program": "dft", "energy_above_hull_meV_per_atom": 0}, "notes_on_the_results": {"notes": ["By their coarse meshes of k-points, the list's energies can be several meV off.", "The magnetic order is undecided, since the lowest states are too close to rank with confidence. One of them has a net moment of 1.0 μB per formula unit, and the values are for another. Spins are opposed in all of the Ni–Os pairs at 3.05 Å.", "This is the lowest state found from 15 collinear starts. The list's distances and energies, per Ni or Os atom, are from rougher runs with fewer k-points, on the structure relaxed from parallel spins. With the two compared states relaxed and with the full k-points, this state lies 36 meV per Ni or Os atom below parallel spins. The gap depends on the order: in r²SCAN+U and on the same k-points, another state, with a net moment of 1.0 μB per formula unit, has a gap that is 0.10 eV narrower. The list leaves out further states, from −27 up.", "The crystal has moments on Os, which has no U, and in our tests on such compounds the gap in r²SCAN+U was typically a third of HSE06's."]}}